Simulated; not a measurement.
{"formula": "TiTaO4", "space_group": "I4_1md", "property": "band gap", "method": {"name": "HSE06, without phonons or spin–orbit coupling, but for the values that name the coupling", "program": "dft", "known_error": "In our tests on seven magnetic oxides of Ti or V, HSE06's gap was 0.9 to 2.2 eV wider than the measured one."}, "notes": ["Whether the gap is direct is judged in the zone of the magnetic cell, which is twice as large as the crystal's primitive cell and folds its bands.", "HSE06 can hold up moments and open a false gap in a compound that is really a metal, as many with one d electron or a mixed valence are.", "That is with the moments along c, and is only an estimate, since a magnet's band edges may be other states in the two methods.", "The remaining notes are on the crystal's structure and ground state.", "r²SCAN+U can choose the wrong magnetic order, or give one to a crystal that really has none.", "A U can give moments to a compound with one d electron that really has none, as it does the metal SrVO₃, and VO₂, whose ions really pair."], "structure": {"cell": {"a": 6.655, "c": 6.192}, "sites": [["Ti", "4a", 0, 0, 0], ["Ta", "4a", 0, 0, 0.4887], ["O", "8b", 0, 0.1981, 0.7373], ["O", "8b", 0, 0.2017, 0.2631]], "relaxed_in": "r²SCAN+U (U = 1.4 eV on Ti)", "starting_structure": "a calculated one from the Materials Project"}, "values": {"band_gap_eV": 2.08, "gap_type": "indirect, but nearly direct", "least_direct_gap_eV": 2.09, "band_gap_with_spin_orbit_eV": 2.04, "sizes_of_the_largest_moments_within_atomic_spheres_μB": {"Ti": 0.69}}, "ground_state": {"method": "r²SCAN+U", "program": "dft", "energy_above_hull_meV_per_atom": 0, "band_gap_eV": 1.25, "band_gap_with_spin_orbit_eV": 1.22, "magnetic_order": "antiferromagnetic"}, "notes_on_the_results": {"notes": ["The gap with spin–orbit coupling is HSE06's, less the 0.04 eV that the coupling takes from the gap in r²SCAN+U on this structure."]}, "run_times": {"this_property": ["HSE06 single point with band energies (24 atoms, 30 k-points, bands at 3 k-points, spin-polarised): 13 min on 16 vCPUs (Intel Xeon)."]}}